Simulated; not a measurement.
{"formula": "Sr3Ni6Sb4As2", "space_group": "Immm", "property": "band gap", "method": {"name": "HSE06, without phonons or spin–orbit coupling", "program": "dft", "known_error": "In our tests HSE06 closed several narrow gaps, of up to 0.3 eV, and an optical one of 0.75 eV. A zero can also be false where the real crystal has a lower symmetry."}, "structure": {"cell": {"a": 4.302, "b": 10.693, "c": 13.044}, "sites": [["Sr", "2a", 0, 0, 0], ["Sr", "4i", 0, 0, 0.3388], ["Ni", "4h", 0, 0.2336, 0.5], ["Ni", "8l", 0, 0.2592, 0.1488], ["Sb", "8l", 0, 0.3555, 0.3292], ["As", "4g", 0, 0.3692, 0]], "relaxed_in": "r²SCAN", "starting_structure": "a calculated one, made by putting other elements into a structure from the Materials Project or the Crystallography Open Database and relaxing it with the learned potential PET-OMat"}, "values": {"band_gap_eV": 0.0, "band_gap_with_spin_orbit_eV": null}, "ground_state": {"method": "r²SCAN", "program": "dft", "energy_above_hull_meV_per_atom": 25, "band_gap_eV": 0.0, "band_gap_with_spin_orbit_eV": 0.0, "magnetic_order": "none"}, "notes_on_the_results": {"notes": ["HSE06 with spin–orbit coupling wasn't run, since so plain a metal would have no gap with it either."]}, "run_times": {"this_property": ["HSE06 single point with band energies (15 atoms, 81 k-points, bands at 11 k-points): 12 min on 16 vCPUs (Intel Xeon)."]}}